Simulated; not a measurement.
{"formula": "Ba8Sb3AsI4", "space_group": "R-3m", "property": "orbital make-up of the electronic states", "method": {"name": "r²SCAN+rVV10, with Löwdin's projections of the states", "program": "our DFT code", "known_error": "In our tests on 61 crystals, our DFT code and VASP agreed within 0.05 eV on a centre and 1 point on a share nine times in ten, but another choice of orbitals often changes a share by 10 to 60% of itself, and typically moves a centre by 0.1 eV, or by 0.3 for an early metal's d and 0.7 for a metal's p."}, "notes": ["Our DFT code projects the states on free atoms' orbitals, made orthogonal by Löwdin's method, and our own script averages over energy, so counts and shares are approximate.", "A shell's centre is the mean energy of the middle 80% of its filled states, over all its element's atoms, and its marks are the means around their 10% and 90% points. Its count includes its share of the bonds, so a formally empty shell has one too.", "Energies are from the valence-band top, and states are counted down to −17 eV. A shell may have gaps between its marks, so its centre is a mean and needn't be a level. Weight in a distant band can pull a mark far out, and the centre too.", "The shares of the highest filled and the lowest empty state are means over any states that are degenerate with them. Those within 0.3 eV can differ, since a flatter band nearby can outweigh that state.", "The rest of the states lies in shells that aren't named, such as most elements' outer s, or in no orbital, as between the atoms. Most metals' empty p shells aren't projected on, so their neighbours' counts and shares take in part of that weight.", "The empty d shell of Ba is projected on for the shares, and not for the counts.", "The d shell of Ba is wide enough to take in part of the neighbours' states, so its weight in the filled states can be too high.", "These states are calculated without spin–orbit coupling, which would split Ba 5p, I 5p and Sb 5p.", "The remaining notes are on the crystal's structure and ground state.", "Without spin–orbit coupling, a narrow gap in r²SCAN+rVV10 of a compound of Sb, Te, Hg or Tl can be too wide as well as too narrow.", "With spin–orbit coupling a gap in r²SCAN+rVV10 is usually too narrow, so it needn't be nearer the real one than the gap without."], "structure": {"cell": {"a": 9.982, "c": 24.613}, "sites": [["Ba", "6c", 0, 0, 0.2397], ["Ba", "18h", 0.162, 0.838, 0.5713], ["Sb", "9d", 0.5, 0, 0.5], ["As", "3b", 0, 0, 0.5], ["I", "3a", 0, 0, 0], ["I", "9e", 0.5, 0, 0]], "relaxed_in": "r²SCAN+rVV10", "starting_structure": "a calculated one from the Alexandria database"}, "values": {"filled_shells": {"Ba 5p": {"electrons_per_atom": 6.0, "centre_eV": -13.23, "lower_mark_eV": -13.5, "upper_mark_eV": -13.0}, "Sb 5s": {"electrons_per_atom": 1.8, "centre_eV": -7.27, "lower_mark_eV": -7.8, "upper_mark_eV": -7.2}, "Sb 5p": {"electrons_per_atom": 5.0, "centre_eV": -0.44, "lower_mark_eV": -1.0, "upper_mark_eV": -0.1}, "As 4s": {"electrons_per_atom": 1.8, "centre_eV": -8.52, "lower_mark_eV": -9.3, "upper_mark_eV": -8.5}, "As 4p": {"electrons_per_atom": 5.0, "centre_eV": -0.53, "lower_mark_eV": -0.9, "upper_mark_eV": -0.2}, "I 5p": {"electrons_per_atom": 5.7, "centre_eV": -3.75, "lower_mark_eV": -4.1, "upper_mark_eV": -3.4}}, "shares_within_0.3_eV_of_the_valence_band_top_percent": {"Sb 5p": 55, "Ba 5d": 28, "As 4p": 13, "I 5p": 1, "the rest": 3}, "shares_within_0.3_eV_of_the_conduction_band_bottom_percent": {"Ba 5d": 93, "Sb 5p": 1, "I 5p": 1, "the rest": 5}, "shares_of_the_highest_filled_state_percent": {"Sb 5p": 68, "Ba 5d": 26, "I 5p": 3, "the rest": 2}, "shares_of_the_lowest_empty_state_percent": {"Ba 5d": 95, "the rest": 5}}, "ground_state": {"method": "r²SCAN+rVV10", "program": "our DFT code", "energy_above_hull_meV_per_atom": 5, "magnetic_order": "none"}, "notes_on_the_results": {"notes": ["The highest energy at which Ba 5p holds most of the states is −12.84 eV, and the next band begins 4.30 eV above that."]}, "run_times": {"this_property": ["Our DFT code, r²SCAN+rVV10 single point with density of states, 2 runs (16 atoms, 3×3×3 k-mesh, 7×7×7 k-mesh for the density of states): 72 to 87 s each on 16 vCPUs (Intel Xeon).", "Of these, the runs added for the analysis of the shells (methods run: r²SCAN+rVV10) used 19 vCPU-minutes.", "Of these, the runs added for the analysis of the band edges (methods run: r²SCAN+rVV10) used 23 vCPU-minutes.", "A calculation may also rest on runs that weren't added for it."]}}